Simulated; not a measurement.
{"formula": "YCuSbO", "space_group": "P4/nmm", "property": "Mössbauer parameters", "of": {"nucleus": "121Sb"}, "method": {"name": "r²SCAN", "program": "dft", "known_error": "In our tests its isomer shifts missed 16 measured ones by 0.5 mm/s on average, and its quadrupole couplings missed 83 measured ones of various elements, three of them Sb's, by 10% in the median."}, "notes": ["The parameters are for atoms at rest. Velocities are for the γ ray of 37.13 keV. The coupling is eQVzz, for the ground level's tabulated quadrupole moment Q of −543 mb (Stone, IAEA, INDC(NDS)-0833, 2021).", "The isomer shift is against InSb, from the density at the nucleus by a straight line that is fitted to the measured shifts of 16 sites. In our tests that line put InSb itself at +0.47 mm/s, and not at zero. How well it ranks similar crystals hasn't been tested.", "Spin–orbit coupling is left out, which can move the gradients at and beside Sb. In our tests it moved some heavy elements' by next to nothing, and Bi's in Bi₂Se₃ by over half."], "structure": {"origin_choice": 2, "cell": {"a": 3.863, "c": 9.99}, "sites": [["Y", "2c", 0.25, 0.25, 0.3891], ["Cu", "2a", 0.75, 0.25, 0], ["Sb", "2c", 0.25, 0.25, 0.8223], ["O", "2b", 0.75, 0.25, 0.5]], "relaxed_in": "r²SCAN", "starting_structure": "a guess, made by putting other elements into a structure that a learned potential had relaxed, and scaling its cell"}, "values": {"sites": {"Sb": {"isomer_shift_mm_per_s": 0.7, "quadrupole_coupling_mm_per_s": 9.05, "Vzz_1e21_V_per_m2": -20.7, "asymmetry": 0, "Vzz_axis": "along c"}}}, "ground_state": {"method": "r²SCAN", "program": "dft", "energy_above_hull_meV_per_atom": 31, "magnetic_order": "none"}, "notes_on_the_results": {"notes": ["By Löwdin's projections, Sb's valence shell holds 1.67 s and 4.01 p electrons, of which the p orbital along the axis of Vzz holds 1.47 electrons, and the two across it 1.27 each on average. These counts move charge from anions to cations, so they compare only between sites with like neighbours, and to about 0.03 electron. In our tests such counts followed large changes of a gradient, but not always those of about 10%. In a few test crystals an s electron was worth about −19 mm/s of shift, and a p electron +1."]}, "run_times": {"this_property": ["r²SCAN single point with electric field gradients (8 atoms, 2,700 k-points): 11 s on 16 vCPUs (AMD EPYC).", "r²SCAN single point with electric field gradients (8 atoms, 1,296 k-points): 21 s on 4 vCPUs (AMD EPYC).", "r²SCAN single point (8 atoms, 588 k-points): 15 s on 4 vCPUs (AMD EPYC).", "Together these used 5.3 vCPU-minutes."]}}